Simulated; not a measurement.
{"material": "amorphous SiO₂/largely crystalline HfO₂ with an oxide layer of 75% Zr and 25% Y", "family": "dipole layers between amorphous silica and largely crystalline hafnia", "design": {"dopant": "Y", "codopant": "Zr", "share": 75}, "added_cations_1e14_per_cm2": {"Y": 1.81, "Zr": 5.44}, "method": "Learned potentials made this structure. NEP89 quenched the two films, and PET-MAD relaxed them, and then, with every mass set to 25 u, melted the middle of the stack at 5000 K, held it at 3200 K for 4.5 ps, cooled it to 1400 K in 9 ps and then to 100 K, and relaxed it. r²SCAN at 500 eV (PAW, Γ point, dipole correction) then relaxed it for up to 12 steps, towards 0.12 eV/Å. Atoms tagged 0 stayed where the potentials put them, and those tagged 2 moved as one body. The undoped stacks' and crystalline oxides' values were calculated beforehand in the DFT code, with the same PAW files. A threshold shift is the vacuum step of a blank, which is the same stack with a layer of HfO₂, less this stack's.", "check_against_measurements": "This method missed its check: for six elements, differences between mean shifts were 0.32 V off, where 0.25 was allowed and predicting no change gives 0.44. That supports a large change's direction, and not its size. The other quantities are unchecked. Measured with Y alone, in other stacks: −0.14 V for 0.1 nm of its oxide, and −0.22 V for 0.7 nm (Zheng et al., IEEE Transactions on Electron Devices, 2022). No measured shift was compared for Zr.", "limits": "There is no silicon channel, gate metal or fixed charge, and the layer was put at the interface by hand. The potentials have no explicit long-range electrostatics. PET-MAD's energies favour large dipoles more than r²SCAN's do, so it probably exaggerates differences between layers. The slab's free faces can set its gap. The melt's height is fixed by an assumed volume for each oxide, which the added thickness mostly repeats.", "note": "This is one small glass. Its step scatters from glass to glass by 0.6 to 1.2 V, depending on the layer, so only the mean of many is a prediction. A state's shares are as the DFT code divides it among the atoms, and another division would give other shares.", "zero_of_the_shifts": "The blank only adds HfO₂ to HfO₂, which should shift nothing, yet its vacuum step lies 0.26 ± 0.05 V from that of the stack with no layer, for an unknown cause. So the zero of these shifts is unsure by about that much, and those from the blank were mostly more negative than the measured ones. This layer's mean shift is negative from the blank and positive from the stack with no layer, so the calculation doesn't show which way it moves a threshold.", "threshold_shift_of_all_cells_V": {"mean": -0.12, "standard_error": 0.061, "cells": 127, "mean_from_the_stack_with_no_layer": 0.141}, "r2SCAN": {"vacuum_step_hafnia_less_silica_eV": -1.158, "slab_gap_eV": 4.179, "highest_filled_state_shares": {"O": 0.95, "Si": 0.04, "Hf": 0.0, "Y": 0.01, "Zr": 0.0}, "lowest_empty_state_shares": {"O": 0.4, "Si": 0.0, "Hf": 0.59, "Y": 0.0, "Zr": 0.01}, "threshold_shift_V": -0.259, "largest_force_left_eV_per_angstrom": 0.405, "dopants": {"Y": {"effective_coordination_number": 5.61, "oxygen_bond_angstrom": 2.286, "share_of_its_oxygens_on_Si": 0.54, "share_of_its_oxygens_on_Hf": 0.38}, "Zr": {"effective_coordination_number": 5.09, "oxygen_bond_angstrom": 2.069, "share_of_its_oxygens_on_Si": 0.46, "share_of_its_oxygens_on_Hf": 0.42}}, "Si_O_Si_bridges": 41, "oxygens_on_one_Si": 15, "O_O_bonds": 0}, "structure_from_the_learned_potentials": {"cell_angstrom": [10.5, 10.5, 29.0], "elements": "O O O O O O Si O O O O O Si Si O O Si O O Si O O Si Si O O O Si O Si Si O O O O O Si O O O Si O O Si Si Si O Si Si Si Si Si O O Si Si O O O O O Si O O Si O O O O O O O Hf O Hf Hf O Hf Hf Hf O Hf O O O O O O O Hf Hf O Hf Hf O O O O Hf O O O Hf O O O O Hf O O O O O Hf O O O Hf Hf Hf O Hf O O O Hf Hf O O O O O O O O O O Hf Hf O O O Hf O O O O O O O Y O Zr O Zr O O Zr O O Zr O Zr O Zr Y O", "tags": "11011101000011110100001111110101011001101010001011111001111110011000000121112121222212212121211121221121211211122111211112222122112212222121112211111111111111111111111", "positions_angstrom": [[8.689, 4.499, 10.298], [1.167, 1.173, 12.111], [5.738, 10.232, 6.179], [5.495, 5.391, 13.318], [0.742, 6.293, 14.268], [5.846, 0.356, 10.325], [6.43, 6.566, 7.407], [1.878, 7.728, 11.91], [1.25, 0.537, 7.292], [0.655, 1.933, 5.172], [3.642, 8.702, 6.617], [6.142, 5.999, 8.929], [4.617, 3.659, 10.747], [4.898, 6.428, 9.902], [10.004, 1.356, 8.971], [6.638, 7.555, 13.913], [0.728, 7.141, 7.808], [1.812, 1.627, 9.672], [9.621, 7.134, 5.262], [8.644, 1.46, 8.147], [10.139, 5.967, 7.566], [3.02, 0.403, 5.499], [4.466, 4.219, 13.655], [9.971, 9.536, 15.983], [7.835, 10.098, 12.21], [7.71, 2.034, 11.349], [9.773, 9.479, 14.245], [2.018, 5.7, 14.992], [0.461, 9.756, 5.066], [6.394, 6.57, 12.645], [0.999, 1.764, 8.329], [4.003, 5.093, 10.262], [2.16, 6.698, 7.156], [1.122, 7.347, 9.326], [6.196, 3.946, 10.676], [4.944, 6.432, 6.693], [1.363, 0.512, 5.676], [7.651, 2.558, 8.839], [7.275, 10.011, 14.808], [7.773, 0.113, 7.92], [4.369, 0.744, 9.671], [8.379, 9.39, 5.75], [1.052, 9.104, 16.045], [7.14, 9.61, 6.807], [4.124, 10.233, 6.557], [3.674, 7.267, 7.328], [5.721, 0.894, 12.948], [10.28, 2.947, 6.157], [0.781, 7.888, 10.783], [8.444, 10.368, 13.72], [1.692, 0.388, 10.795], [7.602, 3.285, 10.272], [10.329, 4.41, 17.998], [0.056, 8.493, 7.213], [9.87, 8.713, 5.76], [6.731, 0.723, 11.678], [10.059, 4.379, 12.356], [0.705, 9.573, 10.611], [4.187, 3.369, 12.298], [2.991, 4.612, 14.217], [0.709, 2.916, 14.685], [9.252, 5.818, 6.209], [8.962, 2.128, 6.695], [5.561, 7.043, 11.289], [9.204, 5.491, 11.529], [9.746, 4.379, 5.566], [3.961, 7.389, 8.923], [6.796, 8.162, 7.471], [7.65, 5.815, 6.615], [4.055, 0.388, 8.05], [0.745, 3.134, 7.472], [3.282, 10.48, 10.653], [5.204, 6.746, 22.403], [3.61, 4.503, 18.139], [5.287, 0.598, 18.432], [8.744, 5.858, 18.389], [5.203, 2.862, 23.876], [6.93, 8.473, 19.795], [3.453, 4.158, 23.507], [1.655, 0.629, 18.594], [1.704, 2.863, 23.879], [6.955, 9.409, 23.504], [10.454, 0.379, 22.118], [6.954, 2.908, 21.922], [6.98, 9.855, 18.22], [5.206, 8.114, 23.874], [5.203, 0.054, 23.929], [1.655, 1.65, 16.786], [3.452, 2.907, 21.922], [1.66, 5.691, 18.38], [3.454, 9.408, 23.504], [10.499, 9.874, 18.399], [6.951, 4.158, 23.506], [10.369, 3.263, 19.849], [5.129, 9.58, 19.877], [5.262, 4.372, 20.021], [3.454, 0.38, 22.115], [8.85, 8.503, 16.505], [8.702, 6.744, 22.404], [10.457, 8.159, 21.918], [2.902, 7.082, 15.193], [8.661, 1.793, 20.29], [10.454, 9.406, 23.505], [1.676, 1.816, 20.249], [3.455, 5.631, 22.117], [10.28, 1.888, 18.423], [5.255, 1.789, 20.246], [1.703, 6.744, 22.402], [1.747, 9.553, 20.099], [8.644, 4.383, 19.9], [6.971, 7.142, 18.264], [8.704, 8.113, 23.875], [8.703, 0.055, 23.933], [6.944, 3.165, 19.808], [8.412, 3.209, 15.929], [5.29, 8.876, 16.206], [10.455, 2.906, 21.924], [8.677, 0.455, 18.612], [10.495, 8.391, 19.815], [3.541, 3.253, 19.871], [0.019, 6.955, 18.3], [5.205, 1.495, 22.404], [3.455, 8.158, 21.92], [1.703, 5.304, 23.93], [5.203, 5.304, 23.931], [5.189, 5.854, 18.449], [1.704, 1.494, 22.406], [8.705, 2.864, 23.879], [9.488, 0.562, 16.414], [1.684, 4.314, 19.853], [8.7, 5.304, 23.933], [6.952, 5.63, 22.117], [1.748, 6.989, 20.211], [6.957, 8.159, 21.919], [1.703, 8.113, 23.873], [6.956, 0.382, 22.116], [1.705, 0.054, 23.932], [3.398, 8.434, 19.805], [10.453, 4.158, 23.508], [3.567, 1.901, 18.418], [5.153, 7.052, 20.177], [8.715, 7.022, 20.178], [8.706, 1.496, 22.407], [10.451, 5.631, 22.119], [5.146, 3.481, 14.954], [5.558, 6.049, 16.411], [4.926, 1.143, 16.355], [1.828, 4.963, 16.429], [3.389, 9.728, 14.606], [8.166, 5.95, 16.256], [1.377, 8.308, 13.855], [6.84, 4.484, 18.063], [3.277, 8.679, 16.341], [9.964, 6.914, 11.177], [10.231, 2.583, 16.399], [8.99, 1.395, 13.697], [6.985, 1.822, 18.309], [5.273, 0.037, 14.747], [3.292, 9.849, 18.079], [3.344, 7.155, 18.109], [6.865, 4.43, 16.019], [7.842, 5.949, 12.287], [7.028, 7.752, 15.924], [4.291, 2.378, 9.823], [10.436, 2.522, 12.968], [3.315, 2.948, 16.412], [8.691, 9.541, 20.078]]}, "structure_after_r2SCAN": {"cell_angstrom": [10.5, 10.5, 29.0], "elements": "O O O O O O Si O O O O O Si Si O O Si O O Si O O Si Si O O O Si O Si Si O O O O O Si O O O Si O O Si Si Si O Si Si Si Si Si O O Si Si O O O O O Si O O Si O O O O O O O Hf O Hf Hf O Hf Hf Hf O Hf O O O O O O O Hf Hf O Hf Hf O O O O Hf O O O Hf O O O O Hf O O O O O Hf O O O Hf Hf Hf O Hf O O O Hf Hf O O O O O O O O O O Hf Hf O O O Hf O O O O O O O Y O Zr O Zr O O Zr O O Zr O Zr O Zr Y O", "tags": "11011101000011110100001111110101011001101010001011111001111110011000000121112121222212212121211121221121211211122111211112222122112212222121112211111111111111111111111", "positions_angstrom": [[8.599, 4.618, 10.185], [1.126, 1.136, 12.086], [5.738, 10.232, 6.179], [5.538, 5.218, 13.35], [0.374, 6.44, 14.057], [5.899, 0.469, 10.315], [6.43, 6.566, 7.407], [1.833, 7.715, 11.898], [1.25, 0.537, 7.292], [0.655, 1.933, 5.172], [3.642, 8.702, 6.617], [6.142, 5.999, 8.929], [4.552, 3.643, 10.614], [4.857, 6.386, 9.854], [10.003, 1.362, 8.973], [6.429, 7.581, 13.776], [0.728, 7.141, 7.808], [1.805, 1.63, 9.674], [9.621, 7.134, 5.262], [8.644, 1.46, 8.147], [10.139, 5.967, 7.566], [3.02, 0.403, 5.499], [4.178, 4.295, 13.47], [9.745, 9.419, 16.189], [7.84, 10.274, 12.261], [7.822, 2.156, 11.388], [9.537, 9.431, 14.308], [1.708, 5.82, 14.644], [0.461, 9.756, 5.066], [6.309, 6.492, 12.607], [0.999, 1.764, 8.329], [3.949, 5.046, 10.071], [2.16, 6.698, 7.156], [1.142, 7.318, 9.314], [6.14, 3.896, 10.649], [4.944, 6.432, 6.693], [1.363, 0.512, 5.676], [7.646, 2.546, 8.846], [6.998, 10.039, 14.743], [7.773, 0.113, 7.92], [4.4, 0.758, 9.645], [8.379, 9.39, 5.75], [0.835, 9.007, 15.962], [7.14, 9.61, 6.807], [4.124, 10.233, 6.557], [3.674, 7.267, 7.328], [5.674, 1.086, 12.876], [10.28, 2.947, 6.157], [0.776, 7.884, 10.746], [8.307, 10.41, 13.846], [1.718, 0.377, 10.775], [7.591, 3.347, 10.237], [10.038, 4.476, 17.72], [0.056, 8.493, 7.213], [9.87, 8.713, 5.76], [6.748, 0.866, 11.686], [10.033, 4.396, 12.171], [0.733, 9.572, 10.56], [4.023, 3.409, 12.126], [2.696, 4.882, 13.711], [0.544, 3.017, 14.462], [9.252, 5.818, 6.209], [8.962, 2.128, 6.695], [5.427, 6.919, 11.291], [9.147, 5.561, 11.449], [9.746, 4.379, 5.566], [3.961, 7.389, 8.923], [6.796, 8.162, 7.471], [7.65, 5.815, 6.615], [4.055, 0.388, 8.05], [0.745, 3.134, 7.472], [3.321, 10.509, 10.649], [4.801, 6.814, 22.096], [3.206, 4.515, 17.857], [4.865, 0.612, 18.182], [8.416, 5.875, 18.018], [4.8, 2.93, 23.569], [6.55, 8.493, 19.504], [3.05, 4.226, 23.199], [1.283, 0.651, 18.297], [1.301, 2.93, 23.572], [6.552, 9.477, 23.197], [10.051, 0.447, 21.811], [6.551, 2.976, 21.615], [6.567, 9.858, 17.948], [4.803, 8.182, 23.567], [4.8, 0.122, 23.621], [1.19, 1.471, 16.417], [3.049, 2.975, 21.614], [1.278, 5.672, 18.042], [3.051, 9.476, 23.197], [10.095, 9.774, 17.936], [6.548, 4.226, 23.199], [9.989, 3.287, 19.499], [4.745, 9.614, 19.633], [4.857, 4.416, 19.749], [3.051, 0.448, 21.807], [8.556, 8.366, 16.461], [8.299, 6.812, 22.097], [10.054, 8.226, 21.611], [2.607, 7.175, 14.879], [8.282, 1.86, 19.99], [10.051, 9.474, 23.198], [1.236, 1.854, 19.943], [3.052, 5.698, 21.81], [9.874, 1.892, 18.067], [4.818, 1.842, 19.931], [1.3, 6.812, 22.095], [1.302, 9.597, 19.748], [8.244, 4.415, 19.516], [6.578, 7.137, 18.001], [8.301, 8.181, 23.568], [8.3, 0.123, 23.626], [6.54, 3.23, 19.492], [7.98, 3.241, 15.757], [4.974, 8.946, 15.981], [10.052, 2.974, 21.617], [8.23, 0.518, 18.35], [10.098, 8.372, 19.512], [3.131, 3.298, 19.571], [-0.328, 6.966, 18.015], [4.802, 1.563, 22.096], [3.052, 8.225, 21.612], [1.3, 5.372, 23.622], [4.8, 5.372, 23.624], [4.791, 5.873, 18.154], [1.301, 1.562, 22.099], [8.302, 2.931, 23.572], [8.969, 0.444, 16.248], [1.302, 4.355, 19.575], [8.297, 5.372, 23.625], [6.549, 5.698, 21.809], [1.366, 7.04, 19.916], [6.554, 8.226, 21.612], [1.3, 8.18, 23.566], [6.553, 0.45, 21.809], [1.302, 0.121, 23.624], [3.003, 8.47, 19.514], [10.05, 4.226, 23.201], [3.067, 1.916, 18.123], [4.755, 7.096, 19.881], [8.338, 7.065, 19.869], [8.303, 1.563, 22.1], [10.048, 5.698, 21.811], [4.59, 3.489, 14.825], [5.181, 6.12, 16.138], [4.543, 1.186, 16.143], [1.582, 5.037, 16.065], [3.101, 9.816, 14.388], [7.791, 5.942, 15.992], [1.012, 8.478, 13.709], [6.364, 4.465, 17.739], [2.98, 8.679, 16.104], [9.892, 6.987, 11.1], [9.739, 2.317, 15.906], [9.008, 1.439, 13.93], [6.584, 1.82, 18.056], [4.981, 0.098, 14.569], [2.958, 9.885, 17.84], [2.986, 7.194, 17.816], [6.436, 4.484, 15.694], [7.787, 5.956, 12.249], [6.717, 7.821, 15.783], [4.262, 2.38, 9.677], [10.312, 2.523, 12.763], [2.779, 2.922, 16.116], [8.339, 9.587, 19.765]]}, "run_times": ["melt and quench of 2 cells with the learned potential PET-MAD, 64 runs (167 atoms): 2,131 to 6,857 s each on 4 vCPUs (AMD EPYC, Intel Xeon).", "r²SCAN relaxation, 127 runs (167 atoms): 118 to 1,053 s each on 16 vCPUs (AMD EPYC, Intel Xeon).", "HSE06 single point, 4 runs (167 atoms): 379 to 1,100 s each on 16 vCPUs (AMD EPYC)."]}